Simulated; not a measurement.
{"fragment": "CH2CCH2", "formula": "C3H4", "covered_by": "Ni*, 18 in the cell, or 15.6 a nm²", "face": "NiSi₂(111)", "about": "Part of a network of reactions for the thermal atomic layer deposition of NiSi2 on itself. The slab was cut from the crystal at rev-vdW-DF2's lattice (a = 5.437 Å), and is 10.9 Å thick, with its lowest 50% of atoms held and Si outermost. In rev-vdW-DF2 it had the lowest surface energy of 18 endings of 9 low-index faces that aren't polar, each in its smallest cell, at chemical potentials midway between those of the film's equilibria with its two neighbouring solids. In rev-vdW-DF2's tests of this slab with Cl, CO and an adatom, a finer k-mesh than the energies' moved an energy of adsorption by up to 0.02 eV (2.5%), a wider cell (where the site was the same) by 0.009 eV (1.1%), and more held layers by 0.01 eV (1.2%), where the percentages are of those energies' mean size.", "method": "Plane-wave PAW DFT in our DFT code. rev-vdW-DF2 made the structures and vibrations, from starts that learned potentials proposed, and r²SCAN+rVV10, optB88-vdW and RPBE are single points on those structures. optB88-vdW is close kin to rev-vdW-DF2, so their agreement shows little. RPBE has no dispersion, so it binds large fragments too weakly, to the slab and to each other. A star marks what is adsorbed. Energies are electronic, with no zero-point energy unless they say so. PET-MAD ran with D3 dispersion. The slab is Ni36Si72, with its lowest 54 atoms held, in a cell of 1.15 nm² by 30 Å, with a dipole correction. Its k-mesh is 2×2 shifted for structures and 3×3 shifted for energies, which are extrapolated from a Gaussian smearing of 0.2 eV. Each energy had a search for lower electronic states. rev-vdW-DF2's also tested for a magnet, and the other methods have spin only where it found one. But r²SCAN+rVV10, which favours magnets, was tried with spin on this layer in any case. In a bond or a structure the slab's atoms are marked (s) and the layer's (l), and z is from the slab's highest atom under the layer alone. Atoms count as bonded within 1.22 times the sum of their covalent radii plus 0.1 Å, and hollows of different stacking aren't told apart. Wavenumbers are with the slab held still, so by the reduced mass the stretch of a bond to one of its atoms is too low, by up to about half where that atom is much the lighter. The layer is held still too, so the stretch of a heavy atom's bond to one of its light atoms can be several times too low. The layer serves as the surface. Its atoms stay near their places in the lowest arrangement found in which all touch the slab, and none of the slab's moves by over about 1.8 Å. Each energy is taken against that layer alone. Whatever the equation names is added to the whole layer. Whether such a layer would form, or last at a process's temperature, isn't tested here.", "the_layer_alone_in_rev-vdW-DF2": {"copies_by_their_bonds": {"Ni to 3 Ni and 4 Si": 9, "Ni to 1 Ni and 3 Si": 9}, "contacts_of_bonding_length_between_copies": {"Ni–Ni": 27}, "it_rebuilds_the_face": "It moves atoms of the slab by up to about 1.4 Å."}, "known_errors": ["Against 9 binding energies of H, O and small molecules on Ru, Rh and Ir, derived from measurements, the mean absolute error was 0.33 eV (29% of the mean size) in rev-vdW-DF2, 0.49 (43%) in r²SCAN+rVV10, 0.33 (29%) in optB88-vdW and 0.29 (25%) in RPBE. In rev-vdW-DF2, all of them were too strong. RPBE's error is mostly that of NH₃ and two alkanes, which it binds too weakly or not at all. In rev-vdW-DF2, 7 differences between them of over 0.2 eV (0.61 on average) were 25% off, and 100% had the right sign. So rev-vdW-DF2 missed our pass mark (0.2 eV and 25%, with differences under 50% off and 85% right in sign). Trends between faces are barely tested. No measured case had a halogen, a precursor or a large ligand, or was on Mo or a compound.", "That check is of clean faces. Among spectators only two values were checked, water's binding among O on Ru and CO's barrier to burning among O on Rh (with 0.44 of a layer, against the measured 0.5), and the mean absolute error was 0.18 eV (20% of the mean size) in rev-vdW-DF2, 0.33 (37%) in r²SCAN+rVV10, 0.18 (21%) in optB88-vdW and 0.27 (30%) in RPBE. These are too few for a pass.", "A lower arrangement may exist. A fragment that is no step's reactant has seldom had such a start.", "Of 161 random states and tops on covered faces, a search twice as long from another seed found one lower by over 0.1 eV for 29 (18%), by 1.12 eV at most, and only a higher one for 25. It found one for 1 of the 2 that had none.", "In 14 random cases with no spin in the narrower cells, VASP's r²SCAN+rVV10 gave the saddles' heights over their two ends within 0.008 eV of this program's on average (1.0% of their mean size), and 0.04 eV at worst."], "search": "The learned potential PET-MAD relaxed 112 starts, and then 64 changes to the lowest. Another learned potential relaxed the lowest again, with more starts. DFT relaxed 5 of the proposed structures.", "reaction": "CH2CCH2(g) → CH2CCH2*", "its_energy_eV": {"covered": {"rev-vdW-DF2": -1.49, "r²SCAN+rVV10": -1.77, "optB88-vdW": -1.39, "RPBE": -0.53, "range": "1.24 eV, 96% of their mean size (0.38 eV without RPBE)", "signs": "agree"}, "clean": {"rev-vdW-DF2": -2.04, "r²SCAN+rVV10": -2.32, "optB88-vdW": -1.99, "RPBE": -1.17}}, "rise_from_the_clean_face_eV": {"rev-vdW-DF2": 0.55, "r²SCAN+rVV10": 0.55, "optB88-vdW": 0.6, "RPBE": 0.65, "range": "0.10 eV, 17% of their mean size (0.05 eV without RPBE)", "signs": "agree"}, "in_rev-vdW-DF2": {"bonded": "C to 1 Ni (×3)", "bonded_on_the_clean_face": "C to 1 Si (×2); C to 1 Ni and 1 Si", "bonds_to_the_slab_Å": {"C1–Ni(l)": [2.04], "C4–Ni(l)": [1.95], "C5–Ni(l)": [2.05]}, "own_bonds_Å": {"C1–H2": 1.09, "C1–H3": 1.1, "C1–C4": 1.44, "C4–C5": 1.44, "C5–H6": 1.1, "C5–H7": 1.09}, "bader_charge_e": -0.48, "bader_charges_e": {"C1": -0.17, "H2": 0.03, "H3": 0.02, "C4": -0.24, "C5": -0.17, "H6": 0.02, "H7": 0.03}, "work_function_eV": {"the_layer_alone": 4.96, "with_it": 4.79}, "wavenumbers_cm-1": "76 230 233 310 324 404 523 596 679 819 887 956 969 1121 1234 1395 1409 2916 2931 3045 3052", "structure_Å": "C1 0.00 0.00 2.31; H2 0.17 1.07 2.46; H3 -0.65 -0.45 3.08; C4 1.16 -0.77 1.92; C5 1.27 -2.14 2.34; H6 0.58 -2.47 3.13; H7 2.29 -2.53 2.45; Ni(l) -1.15 0.05 0.63; Ni(l) 2.43 0.00 0.66; Ni(l) 0.68 -3.12 0.64"}, "run_times": ["a search for a fragment's layers with the learned potential PET-MAD (135 atoms): 3,081 s on 16 vCPUs (AMD EPYC).", "anneals by molecular dynamics, and relaxations with a learned potential, and not DFT (126 atoms): 50 s on one shared H100.", "relaxations with a learned potential, and not DFT, 2 runs (126 to 133 atoms): 1 to 16 s each on one shared H100.", "rev-vdW-DF2 relaxation of a slab in our DFT code, 8 runs (126 to 133 atoms): 102 to 541 s each on 16 vCPUs (AMD EPYC, Intel Xeon).", "rev-vdW-DF2 single point on a slab in our DFT code, with a search for lower electronic states, 4 runs (126 to 133 atoms): 41 to 895 s each on 16 vCPUs (AMD EPYC, Intel Xeon).", "a search for a fragment's poses with the learned potential PET-MAD (133 atoms): 706 s on 16 vCPUs (AMD EPYC).", "r²SCAN+rVV10 single point on a slab in our DFT code, with a search for lower electronic states, 2 runs (126 to 133 atoms): 452 to 529 s each on 16 vCPUs (Intel Xeon).", "optB88-vdW single point on a slab in our DFT code, with a search for lower electronic states, 2 runs (126 to 133 atoms): 110 s each on 16 vCPUs (Intel Xeon).", "RPBE single point on a slab in our DFT code, with a search for lower electronic states, 2 runs (126 to 133 atoms): 60 to 234 s each on 16 vCPUs (AMD EPYC, Intel Xeon).", "r²SCAN+rVV10 single point on a slab in our DFT code, with a search for lower electronic states, 2 runs (126 to 133 atoms): 729 to 794 s each on 32 vCPUs (Intel Xeon).", "rev-vdW-DF2 force constants of an adsorbate by finite differences in our DFT code, 2 runs (133 atoms): 713 to 1,554 s each on 16 vCPUs (Intel Xeon)."]}